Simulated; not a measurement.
{"formula": "MgNi5P2", "space_group": "Immm", "property": "relaxed structure and formation energy", "method": {"name": "r²SCAN", "program": "dft", "known_error": "On compounds other than oxides and halides in our tests, it missed measured formation enthalpies by 0.06 eV per atom and volumes by 1.6% on average. Its competing phases and elements may have used any of our builds. Put on one zero, their energies agreed within 0.13 meV per atom in nine of ten, but about one magnetic run in fifty ended in another state."}, "notes": ["A learned potential took the relaxation's first steps, and DFT finished it. No distortion of lower symmetry was looked for, except any that an order of spins or orbitals brings, so the crystal may be unstable against one.", "The hull is built from a list of measured and predicted phases of these elements, in the same method. Most of those were relaxed by a learned potential and then loosely by DFT, which in a few left the potential's cell as it was.", "In our tests the cohesive energies of 22 transition metals missed by 0.4 eV per atom on average, and a compound carries its elements' errors in proportion.", "The states at the Fermi level are averaged over about 0.1 eV.", "A label such as Ni1 counts that element's sites, in the structure's order.", "The formation energy is relative to hcp Mg, ferromagnetic fcc Ni and black P (measured enthalpies usually start from red P or else from white P, which lies higher).", "Our list of phases has no other structure of this formula, so none was compared."], "values": {"formation_energy_eV_per_atom": -0.5, "energy_above_hull_meV_per_atom": 27, "cohesive_energy_eV_per_atom": 4.47, "band_gap_eV": 0.0, "states_at_fermi_level_per_eV_per_atom": 0.59, "unenhanced_sommerfeld_coefficient_mJ_per_K2_per_mol_of_atoms": 1.39, "density_g_per_cm3": 6.52, "volume_Å3_per_atom": 12.09, "magnetic_order": "none", "dimensions_of_bonding": 3, "is_polar": false, "nearest_neighbours_Å": {"Ni–P": 2.14, "Mg–P": 2.81}, "neighbours": {"Mg": "4 P at 2.81 Å [MgP₄ square, angles 76 to 104°]", "Ni1": "2 P at 2.18 Å (180° apart) and 8 Ni at 2.50 Å", "Ni2": "3 P (1 at 2.14 and 2 at 2.30 Å) and 6 Ni (3 at 2.50, 2 at 2.57 and 1 at 2.62 Å)", "P": "7 Ni (2 at 2.14, 1 at 2.18 and 4 at 2.30 Å) and 2 Mg at 2.81 Å"}, "shortest_distances_of_other_pairs_Å": {"Mg–Ni": 2.91, "Mg–Mg": 3.45}, "lowest_mixture_of_other_formulas": [{"formula": "MgNi4P2", "space_group": "P4_2/mnm", "share_of_atoms": 0.547, "formation_energy_eV_per_atom": -0.569, "structure_is_from": "Alexandria"}, {"formula": "Mg3Ni20P6", "space_group": "Fm-3m", "share_of_atoms": 0.453, "formation_energy_eV_per_atom": -0.476, "structure_is_from": "the Materials Project"}], "energy_above_that_mixture_meV_per_atom": 27}, "structure": {"cell": {"a": 3.448, "b": 6.38, "c": 8.792}, "sites": [["Mg", "2a", 0, 0, 0], ["Ni", "2d", 0.5, 0, 0.5], ["Ni", "8l", 0, 0.1957, 0.3509], ["P", "4j", 0.5, 0, 0.2523]], "relaxed_in": "r²SCAN", "before_relaxation": {"source": "a calculated one from the Alexandria database", "space_group": "Immm", "cell": {"a": 3.442, "b": 6.454, "c": 8.959}, "sites": [["Mg", "2a", 0, 0, 0], ["Ni", "2d", 0.5, 0, 0.5], ["Ni", "8l", 0, 0.1979, 0.3516], ["P", "4j", 0.5, 0, 0.2542]]}}, "notes_on_the_results": {"notes": ["Through its 4 P, Mg shares edges with 2 Mg and 4 Ni, and corners with 20 Ni. Through its 2 P, Ni1 shares corners with 4 Mg and 12 Ni (Ni–P–Ni 68 to 115°). Through its 3 P, Ni2 shares edges with 1 Mg and 3 Ni, and corners with 4 Mg and 12 Ni (Ni–P–Ni 68 to 136°).", "The relaxed crystal is itself among the listed phases, one from Alexandria.", "No lower state came from starting with parallel or opposed spins."]}, "run_times": {"relaxation_and_ground_state": ["The learned potential PET-OMat, first guess at the structure, which DFT may not use (8 atoms): 8 s on 4 vCPUs (AMD EPYC).", "r²SCAN single point, 10 runs (8 atoms): from 9 s (320 k-points, light settings) to 29 s (320 k-points, spin-polarised, light settings) on 4 vCPUs (Intel Xeon), summing to 3.2 min.", "r²SCAN single point (16 atoms, 160 k-points, spin-polarised, light settings): 14 s on 16 vCPUs (Intel Xeon).", "r²SCAN relaxation, 2 runs (8 atoms): 8 s (432 k-points, 6 steps) and 15 s (864 k-points, 4 steps) on 16 vCPUs (Intel Xeon).", "r²SCAN single point with band energies (8 atoms, 576 k-points, bands at 353 k-points): 7 s on 16 vCPUs (AMD EPYC).", "Together these used 25 vCPU-minutes."]}}